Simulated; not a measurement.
{"formula": "Yb", "space_group": "Fm-3m", "property": "relaxed structure and ground state", "method": {"name": "r²SCAN", "program": "VASP 6.6.1", "in_general": "The crystal is relaxed with density functional theory in VASP, a plane-wave PAW code, using r²SCAN, a meta-GGA functional, with spin. DFT starts from a learned potential's guess (PET-MAD or PET-OMat) where that lies near the starting structure, and from the starting structure too where the guess goes far. A few collinear magnetic orders are tried wherever a moment survives, and the relaxation keeps the starting symmetry unless such an order lowers it. All this is at 0 K, for perfectly ordered crystals, without zero-point energy, spin–orbit coupling, a Hubbard U or long-range dispersion forces. VASP gives the energies, forces and stresses, and our own optimiser moves the atoms and the cell, with the stress corrected for the finite cutoff.", "caveats": ["r²SCAN binds trivalent Yb too weakly, by about 0.6 eV for each Yb atom beyond its usual error, and divalent YbCl₂ by 0.4, in our tests against measurement. It also puts Yb's filled 4f levels too high, which narrows the gap of a compound of divalent Yb or closes it."]}, "notes": ["r²SCAN binds trivalent Yb too weakly, by about 0.6 eV for each Yb atom beyond its usual error, and divalent YbCl₂ by 0.4, in our tests against measurement. It also puts Yb's filled 4f levels too high, which narrows the gap of a compound of divalent Yb or closes it."], "structure": {"cell": {"a": 5.185}, "sites": [["Yb", "4a", 0, 0, 0]], "relaxed_in": "r²SCAN", "starting_structure": "a measured one from the Crystallography Open Database", "before_relaxation": {"space_group": "Fm-3m", "cell": {"a": 5.486}, "sites": [["Yb", "4a", 0, 0, 0]]}}, "values": {"volume_Å3_per_atom": 34.85, "density_g_per_cm3": 8.25, "formation_energy_eV_per_atom": 0.0, "cohesive_energy_eV_per_atom": 2.07, "band_gap_eV": 0.0, "magnetic_order": "none"}, "measured": ["Measured at an unlisted temperature: a = 5.486 Å (Spedding et al., Acta Crystallographica, 1956; COD 9010997). The relaxed volume is 15.6% smaller."], "notes_on_the_results": {"notes": ["Relaxed Yb: space group Fm-3m, 1 atom in the primitive cell, 34.85 Å³ per atom, 8.25 g/cm³", "Neighbours: Yb has 12 Yb at 3.67 Å [cuboctahedron].", "Formation energy: 0.000 eV per atom, from fcc Yb (space group Fm-3m).", "Magnetism: no moments. No lower state came from starting with parallel spins.", "Band gap (r²SCAN): none, or under 0.05 eV, as the valence and conduction bands touch or nearly do. They are at most 0.03 eV apart, and the search goes no further. The density of states at the Fermi level, averaged over about 0.1 eV, is 0.71 per eV per atom."]}, "run_times": {"this_calculation": ["VASP, r²SCAN single point, 4 runs (1 atom): from 22 s (11×11×11 k-mesh, light settings) to 57 s (5×5×5 k-mesh, spin-polarised, light settings) on 4 vCPUs (AMD EPYC), summing to 2.8 min.", "The learned potential PET-OMat, finite-difference Hessian to precondition DFT's relaxation, 3 runs (1 atom): 4 to 5 s each on 4 vCPUs (AMD EPYC), summing to 13 s.", "VASP, r²SCAN relaxation, 3 runs (1 atom): from 2.7 min (15×15×15 k-mesh, 3 steps) to 8.4 min (6×6×6 k-mesh, 7 steps) on 4 vCPUs (AMD EPYC), summing to 15 min.", "VASP, r²SCAN single point with band energies (1 atom, 11×11×11 k-mesh, bands at 110 k-points): 83 s on 4 vCPUs (AMD EPYC).", "Together these used 76 vCPU-minutes."]}}